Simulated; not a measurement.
{"formula": "BaRu2Ga3", "space_group": "Cmcm", "property": "electric field gradients and quadrupole couplings", "method": {"name": "r²SCAN", "program": "dft", "known_error": "In our tests on 74 crystals, none a known magnet or with a U, 83 quadrupole couplings lay typically 10% from the measured ones, but small ones can be far off, and in four salts with nearly degenerate d orbitals Fe's Mössbauer splittings were mostly 1.6 to 3 times too large."}, "notes": ["The gradients are for atoms at rest. Vzz is the tensor's principal value of largest size. A coupling is the size of eQVzz/h, for the isotope's tabulated quadrupole moment Q (Stone, IAEA, INDC(NDS)-0833, 2021). A site's number counts its element's sites in the structure's order.", "The gradients are those of the magnetic state, whose order, uneven filling of the orbitals or slight distortion can give a site a gradient or an asymmetry that the structure's symmetry forbids. Where it makes a site's atoms differ, the largest is given. An NQR line leaves out the hyperfine field of that order, which would split it."], "caution": "Some of these results are doubtful; see the notes after them.", "values": {"sites": {"Ba": {"Vzz_1e21_V_per_m2": -15.8, "asymmetry": 0.66, "isotope": "137Ba", "quadrupole_coupling_size_MHz": 90.3, "highest_NQR_line_MHz": 48.3}, "Ru": {"Vzz_1e21_V_per_m2": -9.48, "asymmetry": 0.39, "isotope": "101Ru", "quadrupole_coupling_size_MHz": 105, "highest_NQR_line_MHz": 30.7}, "Ga1": {"Vzz_1e21_V_per_m2": -11.1, "asymmetry": 0.75, "Vzz_axis": "along a", "isotope": "69Ga", "quadrupole_coupling_size_MHz": 45.7, "highest_NQR_line_MHz": 24.9}, "Ga2": {"Vzz_1e21_V_per_m2": -11.0, "asymmetry": 0.98, "isotope": "69Ga", "quadrupole_coupling_size_MHz": 45.7, "highest_NQR_line_MHz": 26.2}}}, "structure": {"cell": {"a": 10.654, "b": 7.816, "c": 5.667}, "sites": [["Ba", "4c", 0, 0.1491, 0.25], ["Ru", "8e", 0.3072, 0, 0], ["Ga", "4c", 0, 0.5639, 0.25], ["Ga", "8g", 0.2061, 0.7731, 0.25]], "relaxed_in": "r²SCAN", "starting_structure": "a calculated one from the Alexandria database"}, "ground_state": {"method": "r²SCAN", "program": "dft", "energy_above_hull_meV_per_atom": 37, "magnetic_order": "antiferromagnetic", "kind_of_order_is_decided_in_this_method": false}, "notes_on_the_results": {"notes": ["By Löwdin's projections, Ga1's p orbital along the axis of Vzz holds 0.80 electrons, and the two across it 0.65 each on average; Ga2's p orbital along the axis of Vzz holds 0.81 electrons, and the two across it 0.65 each on average. These counts move charge from anions to cations, so they compare only between sites with like neighbours, and to about 0.03 electron. In our tests an imbalance of under 0.2 electron followed the gradient poorly.", "At Ba and Ru, a coarser mesh of k-points may change the gradient by up to a quarter, or by 0.04 × 10²¹ V/m² where it is small.", "Where the asymmetry is near 1, Vzz's sign and axis say little.", "The remaining notes are on the crystal's structure and ground state.", "The magnetic order is undecided, since the lowest states are too close to rank with confidence. Only some starts reach its moments, and DFT often gives such a metal moments that the real one lacks, so this one's may not be real."]}, "run_times": {"this_property": ["r²SCAN single point with electric field gradients, 2 runs (12 atoms, spin-polarised): 89 s (420 k-points) and 2.7 min (768 k-points) on 16 vCPUs (AMD EPYC).", "r²SCAN single point (12 atoms, 420 k-points, spin-polarised): 2.1 min on 16 vCPUs (Intel Xeon).", "Together these used 1.7 vCPU-hours."]}}